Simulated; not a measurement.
{"formula": "Ir5Pd", "space_group": "Cmmm", "property": "relaxed structure and formation energy", "method": {"name": "r²SCAN", "program": "our DFT code", "known_error": "On alloys and other crystals with few anions or none in our tests, it missed measured formation enthalpies by 0.05 eV per atom and volumes by 1.5% on average. Its competing phases and elements may have used any of our builds. Put on one zero, their energies agreed within 0.13 meV per atom in nine of ten, but about one magnetic run in fifty ended in another state."}, "notes": ["A learned potential took the relaxation's first steps, and DFT finished it. No distortion of lower symmetry was looked for, except any that an order of spins or orbitals brings, so the crystal may be unstable against one.", "The values with spin–orbit coupling rest on a further run, with no atom moved. All the others leave it out. In our tests on six compounds, our DFT code and VASP differed by 0.01 eV per atom on average in the coupling's effect on the formation energy.", "The hull is built from a list of measured and predicted phases of these elements, in the same method. Most of those were relaxed by a learned potential and then loosely by DFT, which in a few left the potential's cell as it was.", "In our tests the cohesive energies of 22 transition metals missed by 0.4 eV per atom on average, and a compound carries its elements' errors in proportion.", "The states at the Fermi level are averaged over about 0.1 eV.", "A label such as Ir1 counts that element's sites, in the structure's order.", "The formation energy is relative to fcc Ir and fcc Pd (ferromagnetic in r²SCAN, unlike the real metal; the moments lower that metal by about 10 meV per Pd atom).", "Our list of phases has no other structure of this formula, so none was compared."], "structure": {"cell": {"a": 3.848, "b": 11.596, "c": 3.847}, "sites": [["Ir", "2a", 0, 0, 0], ["Ir", "4i", 0, 0.3314, 0], ["Ir", "4j", 0, 0.1715, 0.5], ["Pd", "2c", 0.5, 0, 0.5]], "relaxed_in": "r²SCAN", "before_relaxation": {"source": "a calculated one from the Alexandria database", "space_group": "Cmmm", "cell": {"a": 3.875, "b": 11.695, "c": 3.88}, "sites": [["Ir", "2a", 0, 0, 0], ["Ir", "4i", 0, 0.3309, 0], ["Ir", "4j", 0, 0.1713, 0.5], ["Pd", "2c", 0.5, 0, 0.5]]}}, "values": {"formation_energy_eV_per_atom": 0.091, "energy_above_hull_meV_per_atom": 91, "cohesive_energy_eV_per_atom": 6.53, "band_gap_eV": 0.0, "states_at_fermi_level_per_eV_per_atom": 1.09, "unenhanced_sommerfeld_coefficient_mJ_per_K2_per_mol_of_atoms": 2.58, "density_g_per_cm3": 20.65, "volume_Å3_per_atom": 14.31, "magnetic_order": "none", "formation_energy_with_spin_orbit_eV_per_atom": 0.081, "band_gap_with_spin_orbit_eV": 0.0, "states_at_fermi_level_with_spin_orbit_per_eV_per_atom": 1.08, "dimensions_of_bonding": 3, "is_polar": false, "nearest_neighbours_Å": {"Ir–Ir": 2.65, "Ir–Pd": 2.72}, "neighbours": {"Ir1": "4 Pd at 2.72 Å and 8 Ir (4 at 2.74 and 4 at 2.77 Å) [cuboctahedron]", "Ir2": "10 Ir at 2.67 to 2.74 Å and 2 Pd at 2.74 Å [cuboctahedron]", "Ir3": "10 Ir at 2.65 to 2.77 Å and 2 Pd at 2.77 Å [cuboctahedron]", "Pd": "12 Ir (4 at 2.72, 4 at 2.74 and 4 at 2.77 Å) [cuboctahedron]"}, "shortest_distances_of_other_pairs_Å": {"Pd–Pd": 3.85}, "lowest_mixture_of_other_formulas": [{"formula": "Ir", "share_of_atoms": 0.833}, {"formula": "Pd", "share_of_atoms": 0.167}], "energy_above_that_mixture_meV_per_atom": 91}, "notes_on_the_results": {"notes": ["No lower state came from starting with parallel or opposed spins."]}, "run_times": {"relaxation_and_ground_state": ["The learned potential PET-MAD, first guess at the structure, which DFT may not use (6 atoms): 11 s on 4 vCPUs (Intel Xeon).", "Our DFT code, r²SCAN single point, 20 runs: from 5 s (6 atoms, 400 k-points, light settings) to 25 s (6 atoms, 378 k-points, spin-polarised, light settings) on 4 vCPUs, summing to 4.2 min.", "Our DFT code, r²SCAN relaxation (6 atoms, 480 k-points, 5 steps): 12 s on 4 vCPUs (AMD EPYC).", "Our DFT code, r²SCAN relaxation (6 atoms, 972 k-points, 4 steps): 7 s on 16 vCPUs (AMD EPYC).", "Our DFT code, r²SCAN single point with band energies (6 atoms, 540 k-points, bands at 375 k-points): 7 s on 16 vCPUs (AMD EPYC).", "Our DFT code, r²SCAN single point with density of states (6 atoms, 256 k-points, 2,048-point k-mesh for the density of states): 12 s on 4 vCPUs (AMD EPYC).", "Our DFT code, r²SCAN+SOC single point with density of states (6 atoms, 256 k-points, 2,048-point k-mesh for the density of states): 14 s on 16 vCPUs (AMD EPYC).", "Together these used 26 vCPU-minutes."]}}